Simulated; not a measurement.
{"formula": "BaIn2Bi2", "space_group": "P6_3/mmc", "property": "relaxed structure and formation energy", "method": {"name": "r²SCAN+rVV10", "program": "our DFT code", "known_error": "On compounds with a large volume per atom in our tests, it missed measured formation enthalpies by 0.06 eV per atom and volumes by 1.7% on average. Its competing phases and elements may have used one too. Put on one zero, their energies agreed within 0.13 meV per atom in nine of ten, but about one magnetic run in fifty ended in another state."}, "notes": ["A learned potential took the relaxation's first steps, and DFT finished it. No distortion of lower symmetry was looked for, except any that an order of spins or orbitals brings, so the crystal may be unstable against one.", "The values with spin–orbit coupling rest on a further run, with no atom moved. All the others leave it out. In our tests on six compounds, our DFT code and VASP differed by 0.01 eV per atom on average in the coupling's effect on the formation energy.", "The hull is built from a list of measured and predicted phases of these elements, in the same method. Most of those were relaxed by a learned potential and then loosely by DFT, which in a few left the potential's cell as it was.", "Without spin–orbit coupling, which lowers free atoms of Tl, Pb, Bi and Po, the cohesive energy is too high.", "The formation energy is relative to bcc Ba, fcc In and rhombohedral Bi.", "Its two gaps alone don't show whether spin–orbit coupling has inverted the bands."], "caution": "Some of these results are doubtful; see the notes after them.", "structure": {"cell": {"a": 4.725, "c": 19.336}, "sites": [["Ba", "2a", 0, 0, 0], ["In", "4f", "1/3", "2/3", 0.1777], ["Bi", "4f", "1/3", "2/3", 0.6162]], "relaxed_in": "r²SCAN+rVV10", "before_relaxation": {"source": "a calculated one, made by putting other elements into a structure from the Materials Project or the Crystallography Open Database and relaxing it with the learned potential PET-OMat", "space_group": "P6_3/mmc", "cell": {"a": 4.836, "c": 19.537}, "sites": [["Ba", "2a", 0, 0, 0], ["In", "4f", "1/3", "2/3", 0.1769], ["Bi", "4f", "1/3", "2/3", 0.6165]]}}, "values": {"formation_energy_eV_per_atom": -0.524, "energy_above_hull_meV_per_atom": 14, "cohesive_energy_eV_per_atom": 3.05, "band_gap_eV": 0.0, "states_at_fermi_level_per_eV_per_atom": 0.008, "unenhanced_sommerfeld_coefficient_mJ_per_K2_per_mol_of_atoms": 0.019, "density_g_per_cm3": 6.97, "volume_Å3_per_atom": 37.38, "magnetic_order": "none", "formation_energy_with_spin_orbit_eV_per_atom": -0.514, "band_gap_with_spin_orbit_eV": 0.16, "dimensions_of_bonding": 3, "is_polar": false, "nearest_neighbours_Å": {"In–In": 2.8, "In–Bi": 2.98, "Ba–Bi": 3.53}, "neighbours": {"Ba": "6 Bi at 3.53 Å [octahedron, angles 84 to 96°]", "In": "1 In at 2.80 Å and 3 Bi at 2.98 Å", "Bi": "3 In at 2.98 Å and 3 Ba at 3.53 Å"}, "lowest_mixture_of_other_formulas": [{"formula": "Ba2In3Bi4", "space_group": "Cmce", "share_of_atoms": 0.8, "formation_energy_eV_per_atom": -0.56, "structure_is_from": "Alexandria"}, {"formula": "BaIn4", "space_group": "I4/mmm", "share_of_atoms": 0.111, "formation_energy_eV_per_atom": -0.516, "structure_is_from": "the Materials Project"}, {"formula": "InBi", "space_group": "F-43m", "share_of_atoms": 0.089, "formation_energy_eV_per_atom": -0.04, "structure_is_from": "the Materials Project"}], "energy_above_that_mixture_meV_per_atom": -15}, "notes_on_the_results": {"notes": ["The states at the Fermi level are averaged over about 0.1 eV. The mesh of k-points doesn't resolve so few, so they and the Sommerfeld coefficient are only rough.", "The crystal lies 14 meV per atom above another structure of this formula, one built by analogy with a form of BaIn₂P₂, in space group P2_1/m. That structure has a formation energy of −0.538 eV per atom and 35.7 Å³ per atom, and is listed with 20 atoms in its primitive cell. On its own mesh of k-points, that structure's gap is 0.3 eV in r²SCAN+rVV10 (a full calculation, which looks between those k-points, may find it up to 1 eV narrower, or closed).", "The InBi in the mixture lies 13 meV per atom below a measured form, which is in space group P4/nmm (COD 9008957).", "No moments survive from a start with parallel spins.", "Any gap is under 0.05 eV, as the valence and conduction bands touch or nearly do. They are at most 0.01 eV apart.", "Its bands, in r²SCAN+rVV10, touch or overlap only slightly, and that functional can close a real gap."]}, "run_times": {"relaxation_and_ground_state": ["Our DFT code, r²SCAN+rVV10 single point (10 atoms, 50 k-points, spin-polarised): 15 s on 4 vCPUs (AMD EPYC).", "Our DFT code, r²SCAN+rVV10 relaxation, 2 runs (10 atoms): 10 s (72 k-points, 6 steps) and 11 s (128 k-points, 4 steps) on 16 vCPUs (AMD EPYC).", "Our DFT code, r²SCAN+rVV10 single point with band energies, 2 runs (10 atoms, 98 k-points): 13 s (bands at 53 k-points) and 17 s (bands at 218 k-points) on 16 vCPUs (AMD EPYC).", "Our DFT code, r²SCAN+rVV10 single point with band energies, 3 runs (10 atoms, 98 k-points): from 12 s (bands at 10 k-points) to 26 s (bands at 18 k-points) on 4 vCPUs (AMD EPYC), summing to 52 s.", "Our DFT code, r²SCAN+rVV10 single point with density of states (10 atoms, 72 k-points, 576-point k-mesh for the density of states): 9 s on 16 vCPUs (AMD EPYC).", "Our DFT code, r²SCAN+rVV10+SOC single point with density of states (10 atoms, 72 k-points, 576-point k-mesh for the density of states): 26 s on 16 vCPUs (AMD EPYC).", "Our DFT code, r²SCAN+rVV10+SOC single point with band energies, 2 runs (10 atoms, 72 k-points): 16 s (bands at 9 k-points) and 21 s (with a search for the band edges over many further k-points) on 16 vCPUs (AMD EPYC).", "Together these used 37 vCPU-minutes."]}}